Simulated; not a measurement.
{"material": "amorphous Zr₅₂Ba₃₃Hf₁₅ oxide", "nominal_atomic_percent": {"Ba": 12.36, "Hf": 5.62, "O": 62.55, "Zr": 19.48}, "how_its_cells_were_made": "The learned potential PET-MAD-S 1.6 cooled 6 melts of about 100 atoms (starting temperature 3900 to 4400 K) at 86 to 97 K/ps, with its pressure corrected to DFT's, to 45% of their starting temperature, and then to 300 K in a few ps. VASP, in r²SCAN+rVV10 without spin, then relaxed each glass's atoms and volume at 0 K. Springs kept the hot anions from pairing. So fast a quench leaves more disorder than a real glass has, and the composition may really crystallise or unmix.", "cell": "Number 5 of 6. One cell's values scatter about the glass's.", "atoms_in_the_cell": {"Ba": 12, "Hf": 6, "O": 62, "Zr": 19}, "structure": {"method": "A learned potential's quench, last relaxed in r²SCAN+rVV10 by our DFT code.", "cubic_cell_side_angstrom": 11.565, "positions_angstrom": {"Ba": [[3.2, 6.84, 4.48], [5.47, 1.18, 0.58], [1.96, 2.63, 10.19], [6.56, 0.37, 7.69], [1.73, 3.66, 5.85], [9.59, 6.83, 3.01], [2.59, 6.32, 9.02], [2.34, 9.7, 1.98], [11.19, 11.36, 8.76], [8.3, 1.37, 3.36], [6.28, 8.99, 3.59], [5.83, 7.98, 8.03]], "Hf": [[11.11, 0.33, 1.1], [8.42, 10.3, 0.01], [4.75, 3.8, 7.21], [4.36, 1.15, 4.51], [9.2, 8.26, 8.53], [8.27, 6.93, 11.22]], "O": [[7.44, 0.24, 10.52], [7.37, 6.52, 1.46], [8.92, 4.07, 3.0], [11.1, 4.74, 4.76], [11.52, 5.47, 2.12], [8.78, 2.86, 5.73], [10.31, 6.92, 10.16], [1.4, 3.39, 1.66], [11.43, 1.83, 6.79], [0.7, 4.92, 10.71], [9.16, 5.05, 0.09], [8.62, 3.73, 9.19], [9.77, 9.51, 9.99], [0.24, 10.55, 6.45], [1.29, 7.36, 0.61], [5.07, 5.56, 8.35], [9.95, 0.32, 11.05], [8.89, 6.16, 5.58], [5.25, 11.01, 5.02], [11.35, 8.48, 4.27], [2.94, 3.86, 8.02], [10.47, 2.02, 1.9], [5.5, 4.13, 1.37], [8.65, 9.08, 3.77], [2.53, 0.45, 5.27], [7.22, 8.7, 10.71], [9.25, 11.03, 1.81], [6.55, 5.03, 3.66], [10.06, 11.55, 4.6], [10.66, 7.89, 7.2], [3.63, 0.47, 2.55], [1.43, 0.84, 0.66], [0.55, 2.33, 4.04], [6.62, 10.34, 1.15], [5.84, 2.97, 8.86], [7.92, 9.37, 7.69], [3.45, 5.51, 2.27], [6.82, 4.52, 6.84], [4.78, 8.39, 5.71], [4.27, 4.67, 5.34], [0.63, 11.5, 3.08], [2.14, 0.34, 9.03], [10.74, 4.7, 7.84], [4.02, 10.42, 11.05], [4.87, 2.01, 6.25], [9.36, 8.3, 0.71], [4.62, 7.49, 10.54], [1.13, 9.32, 10.07], [8.93, 1.24, 8.36], [3.19, 2.8, 3.74], [3.29, 5.1, 11.22], [5.78, 2.24, 3.43], [8.01, 6.64, 9.03], [4.73, 7.97, 1.59], [10.75, 2.68, 9.95], [1.2, 6.57, 6.21], [11.46, 9.82, 1.23], [4.51, 10.35, 8.0], [2.33, 9.21, 4.8], [7.75, 2.62, 0.46], [6.55, 5.43, 10.97], [2.36, 9.01, 7.52]], "Zr": [[4.75, 4.06, 3.34], [7.81, 4.57, 5.16], [10.26, 9.99, 3.39], [10.8, 5.98, 6.3], [0.79, 8.7, 6.08], [5.37, 9.07, 0.04], [6.78, 4.73, 9.07], [11.06, 3.7, 2.91], [2.86, 10.21, 9.3], [10.42, 4.75, 10.04], [1.92, 1.59, 2.55], [7.54, 4.45, 1.43], [11.36, 8.42, 11.28], [0.38, 0.55, 5.2], [8.74, 1.86, 10.38], [3.72, 10.0, 6.08], [9.79, 2.77, 7.45], [4.79, 6.02, 0.52], [1.64, 5.36, 0.99]]}}, "density": {"method": "The volume that VASP's r²SCAN+rVV10 gave after the learned potential's quench.", "known_error": "It was 4% from the measured density (root mean square) in 45 oxide glasses and dense films.", "g_per_cm3": 5.84}, "thermal_conductivity": {"method": "Calculated by the harmonic theory of Allen and Feldman, in r²SCAN+rVV10 without spin, by our plane-wave PAW DFT code. That relaxed the cell's atoms again at its volume, to 0.003 eV/Å, and found its force constants by perturbation theory, at 500 eV and Γ. They were interpolated to 4×4×4 wavevectors, with the long-ranged forces of the Born charges. A mode's diffusivity sums its couplings to the others by the heat flux, and we gave that sum's delta function a Gaussian's standard deviation of 0.98 meV, which is four spacings of the lower half of the modes. The modes have Bose–Einstein statistics, and the structure is frozen at every temperature. Anharmonicity, the long free paths of sound waves, any electrons' heat and a film's interfaces are left out.", "known_error": "It usually reads low, and it failed its check on films. For about 55 bulk oxide glasses at room temperature, it gave a median 0.8 of the measured value, and 0.65 to 1.1 for eight in ten. About a quarter of those were measured as diffusivities, which we multiplied by our own heat capacities. For 19 oxide and nitride films the median was 0.8 too, but that range was 0.5 to 1.6, and it predicted the changes between one laboratory's films no better than assuming none. In–Zn and In–Ga–Zn oxides read 0.45 to 0.75, and no oxide of Hf or Zr could be checked. Other temperatures are nearly unchecked, and the cold values can be much lower still, as Si₃N₄'s was at 100 K.", "at_300_k_w_per_m_k": 0.671, "along_x_y_and_z_at_300_k_w_per_m_k": [0.68, 0.683, 0.649], "by_temperature_w_per_m_k": {"100 K": 0.359, "150 K": 0.481, "200 K": 0.568, "250 K": 0.628, "300 K": 0.671, "400 K": 0.722, "500 K": 0.75, "600 K": 0.767}}, "dielectric_response": {"method": "Perturbation theory in r²SCAN+rVV10 by our DFT code, on a shifted 2×2×2 mesh, with the ions' part from the harmonic modes at Γ. One soft mode can dominate that part in a cell.", "known_error": "These weren't themselves checked against measurements. In 356 oxide cells both constants were a median 2% above those of a method in VASP, whose static constant erred by about 25% against measured oxides. That one was 1.6 to 1.8 times too high for five of nine films with much La or Zr, and only 0.4 to 0.6 of the four highest measured constants, those of Nb₂O₅, SrTa₂O₆, LaLuO₃ and a bismuth borate.", "electronic_dielectric_constant": 3.97, "static_dielectric_constant": 17.6, "mean_born_charges_e": {"Ba": 2.79, "Hf": 4.63, "O": -2.48, "Zr": 4.86}}, "run_times": ["r²SCAN+rVV10 relaxation, perturbation theory with a field and Allen–Feldman sums in our DFT code (99 atoms): 664 s on 16 vCPUs (AMD EPYC)."]}